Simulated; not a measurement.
{"formula": "CuGeAsSe", "space_group": "R3m", "property": "band gap", "method": {"name": "HSE06, without phonons or spin–orbit coupling", "program": "dft", "known_error": "In our tests HSE06 closed several narrow gaps, of up to 0.3 eV, and an optical one of 0.75 eV. A zero can also be false where the real crystal has a lower symmetry."}, "notes": ["The calculation keeps the crystal's symmetry, so it could miss a gap that needs orbitals or charges to order, or atoms to pair.", "The remaining notes are on the crystal's structure and ground state.", "r²SCAN puts Cu's and Ag's filled d levels too high, so such a compound's gap is typically 0.6 to 1.1 eV too narrow, and can close."], "values": {"band_gap_eV": 0.0}, "structure": {"cell": {"a": 3.948, "c": 19.324}, "sites": [["Cu", "3a", 0, 0, 0], ["Ge", "3a", 0, 0, 0.4908], ["As", "3a", 0, 0, 0.8779], ["Se", "3a", 0, 0, 0.3682]], "relaxed_in": "r²SCAN", "starting_structure": "a calculated one from the Alexandria database"}, "ground_state": {"method": "r²SCAN", "program": "dft", "energy_above_hull_meV_per_atom": 0, "band_gap_eV": 0.0, "magnetic_order": "none"}, "notes_on_the_results": {"notes": ["The valence and conduction bands overlap, by at least 0.04 eV."]}, "run_times": {"this_property": ["HSE06 single point with band energies (4 atoms, 196 k-points, bands at 7 k-points): 52 s on 16 vCPUs (Intel Xeon).", "HSE06 single point (4 atoms, 196 k-points): 28 s on 16 vCPUs (Intel Xeon).", "Together these used 21 vCPU-minutes."]}}